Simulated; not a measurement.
{"formula": "ZnIn2O4", "space_group": "Fd-3m", "property": "Seebeck coefficient against doping and temperature", "of": {"carriers": "electrons"}, "method": {"name": "Boltzmann equation at a constant relaxation time, on HSE06's bands with spin–orbit coupling, as our own script fitted them to its levels and r²SCAN's", "program": "The DFT code and BoltzTraP2 26.3.1", "known_error": "In our only tests with gaps over 1 eV in r²SCAN, on three oxides and TiCoSb, whose gaps reach 2.2 eV, it fell short of all 14 measured coefficients, typically by a third."}, "notes": ["BoltzTraP2 interpolated the bands from 99 k-points that symmetry leaves distinct, and misses further points near the edges by about 2 meV.", "Each mass is that of one parabolic band with as many electrons and the same conductivity or Seebeck coefficient.", "While one sign of carrier conducts, the coefficient depends on how the relaxation time changes with energy, and not on its length. The second set of values has scattering in proportion to the density of states, which in doped crystals missed measurements by more, nearly always falling short, and sometimes had the wrong sign.", "The highest power factor is sought among the dopings of 10¹⁷ to 10²¹ per cm³ that give the coefficient the carriers' own sign, and leave the Fermi level within 0.5 eV of the gap.", "Doping only moves the Fermi level in the static crystal's bands, which is crude at 10²¹ per cm³. Phonon drag and polarons are left out, and whether the crystal can be so doped or so heated isn't calculated.", "The remaining notes are on the crystal's structure and ground state.", "The gap of an oxide of Zn, Cd, In or tetravalent Sn in r²SCAN is often half the real one."], "caution": "Some of these results are doubtful; see the notes after them.", "values": {"net_doping_per_cm3": [1e+18, 1e+19, 1e+20, 1e+21], "seebeck_coefficient_microvolt_per_K": {"300 K": [-309, -132, -35, null], "600 K": [-399, -209, -68, null], "900 K": [-453, -259, -98, null]}, "seebeck_coefficient_with_scattering_by_density_of_states_microvolt_per_K": {"300 K": [-261, -96, -19, null], "600 K": [-350, -164, -40, null], "900 K": [-402, -210, -61, null]}, "conductivity_over_relaxation_time_1e18_per_ohm_m_s": {"300 K": [0.12, 1.1, 10, null], "600 K": [0.11, 1.1, 10, null], "900 K": [0.11, 1.1, 10, null]}, "fermi_level_above_the_conduction_band_bottom_eV": {"300 K": [-0.02, 0.06, 0.31, null], "600 K": [-0.11, 0.03, 0.3, null], "900 K": [-0.21, -0.02, 0.29, null]}, "conductivity_mass_in_electron_masses": {"300 K": [0.24, 0.25, 0.27, null], "600 K": [0.25, 0.25, 0.28, null], "900 K": [0.26, 0.26, 0.28, null]}, "seebeck_mass_in_electron_masses": {"300 K": [0.24, 0.24, 0.25, null], "600 K": [0.24, 0.24, 0.25, null], "900 K": [0.24, 0.24, 0.25, null]}, "highest_power_factor_over_relaxation_time_1e10_W_per_m_K2_s": {"300 K": 2.0, "600 K": 5.6, "900 K": 10}, "doping_at_that_power_factor_per_cm3": {"300 K": 1e+19, "600 K": 3e+19, "900 K": 5e+19}, "seebeck_coefficient_at_that_power_factor_microvolt_per_K": {"300 K": -132, "600 K": -132, "900 K": -134}, "gap_of_these_bands_eV": 2.95}, "structure": {"origin_choice": 2, "cell": {"a": 8.925}, "sites": [["Zn", "8a", 0.125, 0.125, 0.125], ["In", "16d", 0.5, 0.5, 0.5], ["O", "32e", 0.256, 0.256, 0.256]], "relaxed_in": "r²SCAN", "starting_structure": "a calculated one from the Materials Project"}, "ground_state": {"method": "r²SCAN", "program": "dft", "energy_above_hull_meV_per_atom": 33, "magnetic_order": "none"}, "notes_on_the_results": {"notes": ["The bands are r²SCAN's, corrected by a fit to HSE06's own levels at 34 k-points. Near the edges the fit misses a point that is left out of it by about 3 meV, on average.", "The bands have a gap of 2.95 eV, against a gap of 1.92 eV in r²SCAN with spin–orbit coupling.", "Within 0.3 eV of their bottom, the conduction bands have minima at Γ (one valley).", "A null Seebeck coefficient at one doping is where the Fermi level would lie over 0.5 eV beyond the gap, which wasn't calculated.", "The remaining notes are on the crystal's structure and ground state.", "Learned potentials relaxed some other structures of this formula and put them higher, and DFT didn't calculate them, so one may still be lower."]}, "run_times": {"this_property": ["r²SCAN+SOC single point with band energies, 4 runs (14 atoms, 4×4×4 k-mesh): from 8 s (bands at 16 k-points) to 20 s (bands at 77 k-points) on 16 vCPUs (AMD EPYC), summing to 44 s.", "r²SCAN+SOC single point with band energies, 2 runs (14 atoms, 4×4×4 k-mesh, bands at 4 k-points): 19 to 22 s each on 4 vCPUs (AMD EPYC).", "Gaussian-process model of a hybrid's correction to the bands, 3 runs: 1 to 2 s each on 4 vCPUs (Intel Xeon), summing to 4 s.", "HSE06+SOC single point with band energies, 2 runs (14 atoms, 3×3×3 k-mesh, light settings): 88 s (bands at 12 k-points) and 1.9 min (bands at 18 k-points) on 16 vCPUs (AMD EPYC).", "BoltzTraP2, band interpolation and Boltzmann transport (14 atoms, 12 bands, 99 irreducible k-points): 7 s on 4 vCPUs (Intel Xeon).", "BoltzTraP2, band interpolation and search for valleys (14 atoms, 12 bands, 99 irreducible k-points): 3 s on 4 vCPUs (Intel Xeon).", "Together these used 69 vCPU-minutes."]}}